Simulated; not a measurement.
{"formula": "Al2CrO5", "space_group": "C2/c", "property": "relaxed structure and formation energy", "method": {"name": "r²SCAN+U (U = 1 eV on Cr)", "program": "dft", "known_error": "On oxides and halides with a U in our tests, it missed measured formation enthalpies by 0.03 eV per atom and volumes by 1% on average. Its competing phases and elements may have used any of our builds. Put on one zero, their energies agreed within 0.13 meV per atom in nine of ten, but about one magnetic run in fifty ended in another state."}, "notes": ["A learned potential took the relaxation's first steps, and DFT finished it. No distortion of lower symmetry was looked for, except any that an order of spins or orbitals brings, so the crystal may be unstable against one.", "The hull is built from a list of measured and predicted phases of these elements, in the same method. Most of those were relaxed by a learned potential and then loosely by DFT, which in a few left the potential's cell as it was.", "The energies of the metals with a U, and of O₂, F₂ and Cl₂, each have a shift that is fitted to measured formation enthalpies.", "A label such as O1 counts that element's sites, in the structure's order.", "The formation energy is relative to fcc Al, Cr's fitted energy and O₂'s fitted energy.", "The relaxed crystal is itself among the listed phases, one from the Materials Project.", "r²SCAN+U can choose the wrong magnetic order, or give one to a crystal that really has none."], "caution": "Some of these results are doubtful; see the notes after them.", "structure": {"cell": {"a": 9.45, "b": 4.896, "c": 6.751, "beta": 111.66}, "sites": [["Al", "8f", 0.1286, 0.4882, 0.2156], ["Cr", "4a", 0, 0, 0], ["O", "4e", 0, 0.8012, 0.25], ["O", "8f", 0.0843, 0.3472, 0.4467], ["O", "8f", 0.1882, 0.1505, 0.1543]], "relaxed_in": "r²SCAN+U (U = 1 eV on Cr)", "before_relaxation": {"source": "a calculated one from the Alexandria database", "space_group": "C2/c", "cell": {"a": 9.56, "b": 4.965, "c": 6.838, "beta": 111.68}, "sites": [["Al", "8f", 0.1286, 0.4879, 0.2152], ["Cr", "4a", 0, 0, 0], ["O", "4e", 0, 0.7988, 0.25], ["O", "8f", 0.0841, 0.3484, 0.4464], ["O", "8f", 0.1889, 0.1514, 0.156]]}}, "values": {"formation_energy_eV_per_atom": -2.852, "energy_above_hull_meV_per_atom": 50, "band_gap_eV": 0.63, "gap_is_direct": false, "least_direct_gap_eV": 0.7, "density_g_per_cm3": 4.25, "volume_Å3_per_atom": 9.07, "magnetic_order": "ferromagnetic", "kind_of_order_is_decided_in_this_method": false, "net_moment_μB_per_formula_unit": 2.0, "dimensions_of_bonding": 3, "is_polar": false, "nearest_neighbours_Å": {"Al–O": 1.81, "Cr–O": 1.85}, "neighbours": {"Al": "6 O at 1.81 to 2.02 Å [AlO₆ octahedron, uneven bonds, angles 79 to 103°]", "Cr": "6 O (2 at 1.85, 2 at 1.95 and 2 at 1.97 Å) [CrO₆ octahedron, angles 82 to 98°]", "O1": "2 Cr at 1.95 Å and 2 Al at 2.02 Å", "O2": "3 Al (2 at 1.89 and 1 at 2.02 Å) and 1 Cr at 1.97 Å", "O3": "2 Al at 1.81 and 1.84 Å and 1 Cr at 1.85 Å"}, "shortest_distances_of_other_pairs_Å": {"Al–Al": 2.64, "Al–Cr": 2.83, "Cr–Cr": 3.38}, "lowest_mixture_of_other_formulas": [{"formula": "Al2O3", "space_group": "R-3c", "share_of_atoms": 0.625, "formation_energy_eV_per_atom": -3.397, "structure_is_from": "the Materials Project"}, {"formula": "CrO2", "space_group": "P4_2/mnm", "share_of_atoms": 0.375, "formation_energy_eV_per_atom": -2.077, "structure_is_from": "the Materials Project"}], "energy_above_that_mixture_meV_per_atom": 50}, "notes_on_the_results": {"notes": ["Through its 6 O, Al shares a face with 1 Al, edges with 1 Al and 2 Cr, and corners with 4 Al (Al–O–Al 127°) and 3 Cr. Through its 6 O, Cr shares edges with 4 Al, and corners with 6 Al and 2 Cr (Cr–O–Cr 120°).", "Another structure of this formula, one from the Materials Project in space group Cmcm, lies 12 meV per atom above the crystal.", "The magnetic order is undecided, since the lowest states are too close to rank with confidence.", "The gap depends on the order: in r²SCAN+U and on the same k-points, another state, with opposed spins and no net moment, has a gap that is 0.25 eV wider.", "Occupations of the d shells' natural orbitals, out of 1 for each spin, with U = 1 eV on Cr: Cr, majority 0.99, 0.98, 0.43, 0.39, 0.36 and minority 0.33, 0.31, 0.19, 0.12, 0.10.", "The electrons with a U may settle in several states, and this is the lowest that a search found in this cell.", "The band gap is indirect, from a point near k = (0.42, 0.48, −0.36) to a point near k = (0.17, 0, 0.34). Both edges of the gap belong to the majority spin. The least direct gap within one spin lies at a point near k = (0.48, 0.5, −0.37). Here k is in the reciprocal axes of the conventional cell.", "In our tests on oxides of tetravalent or pentavalent Cr, so narrow a gap in r²SCAN with a U was typically a quarter of HSE06's. So it may be several times too narrow, though the only one that we could set against measurement was too wide."]}, "run_times": {"relaxation_and_ground_state": ["The learned potential PET-OMat, first guess at the structure, which DFT may not use (16 atoms): 8 s on 4 vCPUs (Intel Xeon).", "r²SCAN+U single point, 5 runs (16 atoms): from 10 s (45 k-points, spin-polarised, light settings) to 16 s (72 k-points, spin-polarised) on 4 vCPUs (AMD EPYC), summing to 60 s.", "r²SCAN+U single point, 16 runs (spin-polarised): from 7 s (16 atoms, 144 k-points, light settings) to 30 s (32 atoms, 144 k-points) on 16 vCPUs (AMD EPYC), summing to 3.9 min.", "r²SCAN+U search for the lowest filling of the orbitals, 2 runs (16 atoms, 18 k-points, spin-polarised, light settings): 9 to 19 s each on 4 vCPUs (AMD EPYC).", "r²SCAN+U relaxation (16 atoms, 135 k-points, spin-polarised, 6 steps): 16 s on 16 vCPUs (AMD EPYC).", "r²SCAN+U single point with band energies, 3 runs (16 atoms, 288 k-points, spin-polarised): from 11 s (bands at 25 k-points) to 24 s (bands at 254 k-points) on 16 vCPUs (AMD EPYC), summing to 53 s.", "Together these used 87 vCPU-minutes."]}}